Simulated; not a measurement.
{"series": "H in the O vacancy + H on a nearby anion → the vacancy + H₂, in a cell of charge +2, at the vacancy that O102 leaves in a stack of amorphous HfO₂ on amorphous InGa₃Zn₂O₈, and in stacks made from the same glass, by the channel's share of In among In and Ga", "what_changes": "the channel's share of In among In and Ga, and with it the glass's own bonds and built-in field, as it rearranged when its cations were replaced. So a change between members is partly an accident of this small cell, and needn't have the sign of the mean over a film", "about": "These values are gathered from the members' own records, and the series may have further members that aren't given here. A pair of members is compared in the methods that have both. The methods disagree on it if two put it in opposite orders, each by more than any stated margin, and it's otherwise too close to tell if one is within that margin. Signs are counted likewise. A percentage is null where the mean size is within the margin. Agreement between methods doesn't show that they're right.", "quantities": [{"quantity": "the barrier from the start, in eV", "methods_and_checks": ["Plane-wave PAW DFT, with waves that fade out about a cutoff of 510 eV and end at 561, the one k-point (¼, ¼, ¼) and 0.01 eV of Gaussian smearing. A learned potential proposed each route, and r²SCAN and HSE06 each relaxed its ends and its elastic band, unless a member's note says otherwise. The other hybrids are single points on HSE06's path, and the other functionals on r²SCAN's. Each member has its own lowest route, so the partner atoms can differ, as well as what the series changes. A route has a start and an end. Each is this route's own local minimum, with the reactants or the products side by side, and their lowest form can lie well under it. Against 10 measured activation energies of H₂'s reaction with dangling bonds and of the H's loss, with zero-point terms, HSE06 was 0.35 eV off on average (16% of their size). That missed our marks, but beat predicting no change between like cases. The others' mean misses were: HISS 0.36 eV (17%), r²SCAN 0.39 eV (18%). At the Si and Ge of a channel, its barriers counted from H₂ in the gas were on average 0.33 eV too low (21%), and its energies to free an H atom 0.48 eV too high (18%). Some of the measured barriers count from H₂ dissolved in the oxide, which could move that first error by 0.1 eV (6%) either way. Those are all in Si, SiGe, SiC or SiO₂, and no other material's, passivant's or step's energy was checked."], "members": [{"member": "25%: a vacancy of O, with amorphous InGa₃Zn₂O₈", "note": "In r²SCAN another route's start, with the reactants placed otherwise, lies 0.49 eV under this one's, so the barrier from there is that much higher.", "HSE06": 0.58, "HISS": 0.59, "r²SCAN": 0.5}, {"member": "50%: a vacancy of O, with amorphous InGaZnO₄", "note": "In HSE06 and r²SCAN the end reacted as it relaxed, so it was relaxed again with Ga13–H261, Zn52–H261 and In36–H261 held apart, at about a learned potential's distance. It is no minimum, and energies that count from it depend on that distance. In HSE06 and r²SCAN the end's H₂ is stretched, so it is bound to the site and not free. In HSE06 and r²SCAN the program warned that the band's barrier is doubtful. In HSE06 and r²SCAN no point of the path is higher than its end, which stands for the top. The two paths differ in whether Zn52–O220 and In39–O204 change, so some of the functionals' spread may come from that.", "HSE06": 1.7, "HISS": 1.75, "r²SCAN": 1.62}, {"member": "75%: a vacancy of O, with amorphous In₃GaZn₂O₈", "note": "In HSE06 O220 has left its own site at the end, and lies 0.9 Å from the vacancy's. So the vacancy has moved, and the energies that use the end include that move. In r²SCAN another route's start, with the reactants placed otherwise, lies 0.09 eV under this one's, so the barrier from there is that much higher.", "HSE06": 0.65, "HISS": 0.71, "r²SCAN": 0.54}], "agreement": {"margin": 0.05, "all methods": {"on_each_member's_sign": {"agree": 3, "disagree": 0}, "on_each_pair's_order": {"agree": 2, "disagree": 0, "too_close_to_tell": 1}}, "HISS against HSE06": {"on_each_member's_sign": {"agree": 3, "disagree": 0}, "on_each_pair's_order": {"agree": 3, "disagree": 0}, "mean_difference": 0.04, "mean_absolute_difference_as_percent_of_the_mean_size": 4.1, "mean_absolute_difference_in_changes_between_members_as_percent_of_their_mean_size": 4.5}, "r²SCAN against HSE06": {"on_each_member's_sign": {"agree": 3, "disagree": 0}, "on_each_pair's_order": {"agree": 2, "disagree": 0, "too_close_to_tell": 1}, "mean_difference": -0.09, "mean_absolute_difference_as_percent_of_the_mean_size": 9.2, "mean_absolute_difference_in_changes_between_members_as_percent_of_their_mean_size": 2.7}}}, {"quantity": "the reverse barrier, in eV", "methods_and_checks": ["Plane-wave PAW DFT, with waves that fade out about a cutoff of 510 eV and end at 561, the one k-point (¼, ¼, ¼) and 0.01 eV of Gaussian smearing. A learned potential proposed each route, and r²SCAN and HSE06 each relaxed its ends and its elastic band, unless a member's note says otherwise. The other hybrids are single points on HSE06's path, and the other functionals on r²SCAN's. Each member has its own lowest route, so the partner atoms can differ, as well as what the series changes. A route has a start and an end. Each is this route's own local minimum, with the reactants or the products side by side, and their lowest form can lie well under it. Against 10 measured activation energies of H₂'s reaction with dangling bonds and of the H's loss, with zero-point terms, HSE06 was 0.35 eV off on average (16% of their size). That missed our marks, but beat predicting no change between like cases. The others' mean misses were: HISS 0.36 eV (17%), r²SCAN 0.39 eV (18%). At the Si and Ge of a channel, its barriers counted from H₂ in the gas were on average 0.33 eV too low (21%), and its energies to free an H atom 0.48 eV too high (18%). Some of the measured barriers count from H₂ dissolved in the oxide, which could move that first error by 0.1 eV (6%) either way. Those are all in Si, SiGe, SiC or SiO₂, and no other material's, passivant's or step's energy was checked."], "members": [{"member": "25%: a vacancy of O, with amorphous InGa₃Zn₂O₈", "note": "In r²SCAN another route's start, with the reactants placed otherwise, lies 0.49 eV under this one's, so the barrier from there is that much higher.", "HSE06": 0.21, "HISS": 0.25, "r²SCAN": 0.22}, {"member": "50%: a vacancy of O, with amorphous InGaZnO₄", "note": "In HSE06 and r²SCAN the end reacted as it relaxed, so it was relaxed again with Ga13–H261, Zn52–H261 and In36–H261 held apart, at about a learned potential's distance. It is no minimum, and energies that count from it depend on that distance. In HSE06 and r²SCAN the end's H₂ is stretched, so it is bound to the site and not free. In HSE06 and r²SCAN the program warned that the band's barrier is doubtful. In HSE06 and r²SCAN no point of the path is higher than its end, which stands for the top. The two paths differ in whether Zn52–O220 and In39–O204 change, so some of the functionals' spread may come from that.", "HSE06": 0.0, "HISS": 0.0, "r²SCAN": 0.0}, {"member": "75%: a vacancy of O, with amorphous In₃GaZn₂O₈", "note": "In HSE06 O220 has left its own site at the end, and lies 0.9 Å from the vacancy's. So the vacancy has moved, and the energies that use the end include that move. In r²SCAN another route's start, with the reactants placed otherwise, lies 0.09 eV under this one's, so the barrier from there is that much higher.", "HSE06": 0.09, "HISS": 0.16, "r²SCAN": 0.07}], "agreement": {"margin": 0.05, "all methods": {"on_each_member's_sign": {"agree": 2, "disagree": 0, "too_close_to_tell": 1}, "on_each_pair's_order": {"agree": 3, "disagree": 0}}, "HISS against HSE06": {"on_each_member's_sign": {"agree": 2, "disagree": 0, "too_close_to_tell": 1}, "on_each_pair's_order": {"agree": 3, "disagree": 0}, "mean_difference": 0.0367, "mean_absolute_difference_as_percent_of_the_mean_size": 36.7, "mean_absolute_difference_in_changes_between_members_as_percent_of_their_mean_size": 33.3}, "r²SCAN against HSE06": {"on_each_member's_sign": {"agree": 2, "disagree": 0, "too_close_to_tell": 1}, "on_each_pair's_order": {"agree": 3, "disagree": 0}, "mean_difference": -0.00333, "mean_absolute_difference_as_percent_of_the_mean_size": 10.0, "mean_absolute_difference_in_changes_between_members_as_percent_of_their_mean_size": 14.3}}}, {"quantity": "the reaction energy, in eV", "methods_and_checks": ["Plane-wave PAW DFT, with waves that fade out about a cutoff of 510 eV and end at 561, the one k-point (¼, ¼, ¼) and 0.01 eV of Gaussian smearing. A learned potential proposed each route, and r²SCAN and HSE06 each relaxed its ends and its elastic band, unless a member's note says otherwise. The other hybrids are single points on HSE06's path, and the other functionals on r²SCAN's. Each member has its own lowest route, so the partner atoms can differ, as well as what the series changes. A route has a start and an end. Each is this route's own local minimum, with the reactants or the products side by side, and their lowest form can lie well under it. Against 10 measured activation energies of H₂'s reaction with dangling bonds and of the H's loss, with zero-point terms, HSE06 was 0.35 eV off on average (16% of their size). That missed our marks, but beat predicting no change between like cases. The others' mean misses were: HISS 0.36 eV (17%), r²SCAN 0.39 eV (18%). At the Si and Ge of a channel, its barriers counted from H₂ in the gas were on average 0.33 eV too low (21%), and its energies to free an H atom 0.48 eV too high (18%). Some of the measured barriers count from H₂ dissolved in the oxide, which could move that first error by 0.1 eV (6%) either way. Those are all in Si, SiGe, SiC or SiO₂, and no other material's, passivant's or step's energy was checked."], "members": [{"member": "25%: a vacancy of O, with amorphous InGa₃Zn₂O₈", "note": "In r²SCAN another route's start, with the reactants placed otherwise, lies 0.49 eV under this one's, so the barrier from there is that much higher.", "HSE06": 0.37, "HISS": 0.34, "r²SCAN": 0.28}, {"member": "50%: a vacancy of O, with amorphous InGaZnO₄", "note": "In HSE06 and r²SCAN the end reacted as it relaxed, so it was relaxed again with Ga13–H261, Zn52–H261 and In36–H261 held apart, at about a learned potential's distance. It is no minimum, and energies that count from it depend on that distance. In HSE06 and r²SCAN the end's H₂ is stretched, so it is bound to the site and not free. In HSE06 and r²SCAN the program warned that the band's barrier is doubtful. In HSE06 and r²SCAN no point of the path is higher than its end, which stands for the top. The two paths differ in whether Zn52–O220 and In39–O204 change, so some of the functionals' spread may come from that.", "HSE06": 1.7, "HISS": 1.75, "r²SCAN": 1.62}, {"member": "75%: a vacancy of O, with amorphous In₃GaZn₂O₈", "note": "In HSE06 O220 has left its own site at the end, and lies 0.9 Å from the vacancy's. So the vacancy has moved, and the energies that use the end include that move. In r²SCAN another route's start, with the reactants placed otherwise, lies 0.09 eV under this one's, so the barrier from there is that much higher.", "HSE06": 0.57, "HISS": 0.56, "r²SCAN": 0.47}], "agreement": {"margin": 0.05, "all methods": {"on_each_member's_sign": {"agree": 3, "disagree": 0}, "on_each_pair's_order": {"agree": 3, "disagree": 0}}, "HISS against HSE06": {"on_each_member's_sign": {"agree": 3, "disagree": 0}, "on_each_pair's_order": {"agree": 3, "disagree": 0}, "mean_difference": 0.00333, "mean_absolute_difference_as_percent_of_the_mean_size": 3.4, "mean_absolute_difference_in_changes_between_members_as_percent_of_their_mean_size": 6.0}, "r²SCAN against HSE06": {"on_each_member's_sign": {"agree": 3, "disagree": 0}, "on_each_pair's_order": {"agree": 3, "disagree": 0}, "mean_difference": -0.09, "mean_absolute_difference_as_percent_of_the_mean_size": 10.2, "mean_absolute_difference_in_changes_between_members_as_percent_of_their_mean_size": 1.5}}}]}